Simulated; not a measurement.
{"formula": "BaCr2PaO8", "space_group": "P-1", "property": "relaxed structure and formation energy", "method": {"name": "r²SCAN+U (U = 1 eV on Cr)", "program": "dft", "known_error": "On oxides and halides with a U in our tests, it missed measured formation enthalpies by 0.03 eV per atom and volumes by 1% on average."}, "notes": ["A learned potential took the relaxation's first steps, and DFT finished it. No distortion of lower symmetry was looked for, except any that an order of spins or orbitals brings, so the crystal may be unstable against one.", "The values with spin–orbit coupling rest on a further run, with no atom moved and the spins started along c. All the others leave it out. With Pa to Cm we haven't tested the coupling's effect on the formation energy against measurement, and it can differ much between functionals and between programs.", "The hull is built from a list of measured and predicted phases of these elements, in the same method. Most of those were relaxed by a learned potential and then loosely by DFT, which in a few left the potential's cell as it was.", "The energies of the metals with a U, and of O₂, F₂ and Cl₂, each have a shift that is fitted to measured formation enthalpies.", "A label such as Cr1 counts that element's sites, in the structure's order.", "The formation energy is relative to bcc Ba, Cr's fitted energy, tetragonal Pa and O₂'s fitted energy.", "Our list of phases has no other structure of this formula, so none was compared.", "Few compounds of Pa have been made, so a missing competing phase is likelier than usual.", "Protactinium has no stable isotope, so this crystal is radioactive.", "r²SCAN+U can choose the wrong magnetic order, or give one to a crystal that really has none.", "With a U, an order of the d orbitals can distort a crystal far more than it really does."], "caution": "Some of these results are doubtful; see the notes after them.", "structure": {"cell": {"a": 5.692, "b": 9.333, "c": 9.466, "alpha": 63.25, "beta": 73.26, "gamma": 73.42}, "sites": [["Ba", "2i", 0.1854, 0.7182, 0.7782], ["Cr", "2i", 0.1431, 0.199, 0.5287], ["Cr", "2i", 0.394, 0.2919, 0.9637], ["Pa", "1a", 0, 0, 0], ["Pa", "1h", 0.5, 0.5, 0.5], ["O", "2i", 0.11, 0.0737, 0.7277], ["O", "2i", 0.1314, 0.6583, 0.5105], ["O", "2i", 0.1987, 0.1122, 0.4055], ["O", "2i", 0.2118, 0.1404, 0.0187], ["O", "2i", 0.2454, 0.4157, 0.0568], ["O", "2i", 0.2973, 0.8014, 0.9972], ["O", "2i", 0.379, 0.3082, 0.4775], ["O", "2i", 0.409, 0.4104, 0.7517]], "relaxed_in": "r²SCAN+U (U = 1 eV on Cr)", "before_relaxation": {"source": "a calculated one from the Alexandria database", "space_group": "P-3m1", "cell": {"a": 5.776, "c": 7.595}, "sites": [["Ba", "1a", 0, 0, 0], ["Cr", "2d", "1/3", "2/3", 0.2337], ["Pa", "1b", 0, 0, 0.5], ["O", "2d", "1/3", "2/3", 0.0139], ["O", "6i", 0.1651, 0.8349, 0.3151]]}}, "values": {"formation_energy_eV_per_atom": -2.711, "energy_above_hull_meV_per_atom": 196, "band_gap_eV": 0.61, "gap_is_direct": true, "least_direct_gap_eV": 0.61, "density_g_per_cm3": 4.72, "volume_Å3_per_atom": 17.62, "magnetic_order": "ferromagnetic", "kind_of_order_is_decided_in_this_method": true, "net_moment_μB_per_formula_unit": 3.0, "formation_energy_with_spin_orbit_eV_per_atom": -2.721, "band_gap_with_spin_orbit_eV": 0.61, "dimensions_of_bonding": 3, "is_polar": false, "nearest_neighbours_Å": {"Cr–O": 1.61, "Pa–O": 2.09, "Ba–O": 2.79}, "neighbours": {"Ba": "10 O (9 at 2.79 to 3.05 and 1 at 3.65 Å) and 3 Cr (1 at 3.49, 1 at 3.54 and 1 at 3.58 Å) [2 more O at 3.78 to 3.87 Å]", "Cr1": "4 O at 1.61 to 1.75 Å [CrO₄ tetrahedron, angles 105 to 116°]", "Cr2": "4 O (1 at 1.66 and 3 at 1.79 Å) [CrO₄ tetrahedron, angles 106 to 113°]", "Pa1 and Pa2": "6 O at 2.09 to 2.29 Å [PaO₆ octahedron, angles 81 to 99°]", "O1, O2, O4, O6, O7 and O8": "1 Cr at 1.70 to 1.79 Å, 1 Pa at 2.09 to 2.29 Å and 1 Ba at 2.79 to 3.05 Å", "O3": "1 Cr at 1.61 Å and 1 Ba at 2.84 Å", "O5": "1 Cr at 1.66 Å and 3 Ba (1 at 2.79, 1 at 2.88 and 1 at 3.65 Å)"}, "shortest_distances_of_other_pairs_Å": {"Cr–Pa": 3.73, "Ba–Pa": 3.78}, "lowest_mixture_of_other_formulas": [{"formula": "BaCrO4", "space_group": "Pnma", "share_of_atoms": 0.5, "formation_energy_eV_per_atom": -2.51, "structure_is_from": "the Materials Project"}, {"formula": "CrPaO4", "space_group": "Pbcn", "share_of_atoms": 0.5, "formation_energy_eV_per_atom": -3.303, "structure_is_by_analogy": true}], "energy_above_that_mixture_meV_per_atom": 196}, "notes_on_the_results": {"notes": ["The crystal's relaxation began in space group P-3m1 with 12 atoms in the primitive cell, and didn't keep that symmetry.", "Through its 10 O, Ba shares faces with 2 Pa, edges with 2 Ba and 4 Cr, and corners with 2 Ba and 2 Cr. Through its 4 O, Cr1 shares an edge with 1 Ba, and corners with 2 Ba and 3 Pa. Through its 4 O, Cr2 shares edges with 3 Ba, and corners with 3 Pa. Through its 6 O, each Pa shares faces with 2 Ba, and corners with 6 Cr.", "Occupations of the d shells' natural orbitals, out of 1 for each spin, with U = 1 eV on Cr: Cr2, majority 0.96, 0.95, 0.40, 0.36, 0.34 and minority 0.32, 0.30, 0.29, 0.19, 0.18; Cr1, majority 0.95, 0.45, 0.44, 0.41, 0.37 and minority 0.39, 0.37, 0.35, 0.32, 0.25.", "The electrons with a U may settle in several states, and this is the lowest that a search found in this cell. The orbitals with a U have less symmetry than the starting structure, and the atoms were free to follow.", "The band gap is direct, at the zone-boundary point k = (0.5, 0, 0.5). Both edges of the gap belong to the majority spin. The valence bands are as high at a point near k = (0.53, 0.04, 0.32), to within 0.01 eV. Here k is in the reciprocal axes of the conventional cell.", "Spin–orbit coupling changes the gap by at most a third, and on average narrows the direct gaps by under a third of the least one, so the bands are taken not to be inverted by it.", "In our tests on oxides of tetravalent or pentavalent Cr, so narrow a gap in r²SCAN with a U was typically a quarter of HSE06's. So it may be several times too narrow, though the only one that we could set against measurement was too wide."]}, "run_times": {"relaxation_and_ground_state": ["The learned potential PET-OMat, first guess at the structure, which DFT may not use (12 atoms): 8 s on 4 vCPUs (Intel Xeon).", "r²SCAN+U single point, 23 runs: from 15 s to 3.8 min (both of those: 12 atoms, 48 k-points, spin-polarised) on 4 vCPUs, summing to 15 min.", "r²SCAN+U single point, 23 runs (spin-polarised): from 13 s (24 atoms, 50 k-points, light settings) to 4.8 min (24 atoms, 240 k-points) on 16 vCPUs, summing to 23 min.", "r²SCAN+U search for the lowest filling of the orbitals, 4 runs (spin-polarised, light settings): from 25 s (24 atoms, 8 k-points) to 2.2 min (12 atoms, 18 k-points) on 4 vCPUs, summing to 5.4 min.", "r²SCAN+U relaxation, 12 runs (spin-polarised): from 82 s (12 atoms, 480 k-points, 2 steps) to 67 min (48 atoms, 56 k-points, 23 steps) on 16 vCPUs (AMD EPYC), summing to 2.2 h.", "r²SCAN+U relaxation, unconverged (24 atoms, 96 k-points, spin-polarised, 30 steps): 34 min on 16 vCPUs (AMD EPYC).", "r²SCAN+U single point with band energies, 3 runs (24 atoms, spin-polarised): from 46 s (36 k-points, bands at 18 k-points) to 2.9 min (240 k-points, bands at 180 k-points) on 16 vCPUs (AMD EPYC), summing to 6.1 min.", "r²SCAN+U+SOC single point with band energies, 2 runs (24 atoms, 36 k-points): 4.1 min (bands at 18 k-points) and 49 min (with a search for the band edges over many further k-points) on 16 vCPUs (AMD EPYC).", "Together these used 68 vCPU-hours."]}}